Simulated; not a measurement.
{"subject": "A step of wet etching: the Ge–Ge bond of GeH(GeH₃)(SiH₃)–GeH₃, attacked in water by HF₂⁻, with 3 further water molecules", "context": "The cluster is a free molecule that stands for one site of SiGe, with no lattice to hold it. The etchant is met in buffered and dilute HF. Clusters and etchants are crossed systematically, so this needn't be a workable etch, and one step's rate isn't a film's etch rate.", "cluster_smiles": "[SiH3][GeH:1]([GeH3])[GeH3:2]", "etchant_smiles": "[F-:3].F", "numbered_atoms": "1 is the centre, 2 leaves it, and 3 or an atom like it attacks. Protons on N, O, S and halogens are free to move, so the names are of the starting forms.", "total_charge": -1, "method": {"search": "A learned potential (OrbMol-v2), with a correction for the solvent that we fitted to DFT, searched at random for the complexes, intermediates and saddles, with protons passing directly or by way of the other molecules. It kept only paths on which the named etchant breaks the named bond, though a water may bind the centre too, and which leave the cluster's other bonds whole. So an attack by another of the molecules, on another bond or on a capping group may be faster. Most of that search ran on a quicker network that we taught to copy the potential, which then refined the lowest. All structures are closed shells, so no path by way of radicals, or of the solid's own electrons and holes, was searched.", "structures_and_vibrations": "B3LYP-D4 in PySCF, in a C-PCM continuum of water with SMD's radii (but at least 2 Å for metals), then converged the lowest candidates, followed each saddle downhill to both its ends by relaxations in short steps, and gave the vibrations, by differences of its forces. Its basis is def2-SVP on H to F, and def2-TZVP on heavier atoms without the main groups' f functions, with diffuse functions on N, chalcogens and halogens. Every structure, vibration and energy here is from DFT or beyond. ", "energies": "Final energies are single points by PySCF, in the def2-TZVPD basis with density fitting, in SMD's continuum of water at 25 °C, with SMD18's radii for Br and I and at least 2 Å for each metal. Elements past Kr have def2's scalar-relativistic core potentials, and there is no other relativity, no spin–orbit coupling and no counterpoise correction. The second continuum is C-PCM, with 1.2 times the van der Waals radii (1.32 Å for H, and at least 2.4 Å for metals) and no surface tensions. The values in a vacuum are on the same structures. There most ions with two or more negative charges don't bind their last electrons, which only the basis holds in. CCSD(T) is a composite estimate of its basis limit in a vacuum, with ωB97M-V's solvation energy added: Hartree–Fock in quadruple zeta, MP2's correlation extrapolated from triple and quadruple zeta (both by PySCF), and Psi4's DLPNO-CCSD(T) less its local MP2 in triple zeta, with its normal cut-offs, but for a tight one on pairs and looser ones on triples. The bases are jun-cc-pV(n+d)Z for H, B to F and Al to Cl, cc-pwCVnZ for the d block, and aug-cc-pwCVnZ less its highest diffuse shell for the heavier p block, with core potentials from Cu on. The d block's outer cores and the heavier p block's d shells are correlated, and other cores are frozen. On 14 small reactions of ours, the local approximation was 0.014 eV (0.6% of their mean size) from canonical CCSD(T) on average, and at most 0.04 eV (3%), and bound every complex a little too weakly.", "charges_and_bond_orders": "Charges, Wiberg's bond orders (both in intrinsic atomic orbitals) and frontier levels are ωB97M-V's in SMD. Atoms are numbered by their lines in that point's own structure, and angles are in degrees.", "free_energies": "A free energy adds to each method's energy the zero-point and thermal terms of a rigid rotor and harmonic oscillator, with Grimme's free-rotor entropy for soft modes, at 1 mol/L. Each state is the lowest arrangement that was found for it, with no symmetry number or entropy of conformers, so values are for one bond. Changes of conformer and of hydrogen bonds, the moves of protons away from an intermediate's centre or within the reactants' and products' complexes, and a metal's uptake of water are all taken to be fast.", "barriers_and_rates": "The barrier is the largest rise in free energy along the path, from the separate reactants, their complex, or any intermediate that is reached before that rise's top. B3LYP-D4, with estimated thermal terms, judges which minima off the path are so reached. But where such a minimum seemed deep enough to raise the barrier, and its way in lay within about 30 kJ/mol of that top, ωB97M-V at 25 °C settles it for all methods. Every method's barrier is along the path that is lowest by ωB97M-V, which needn't be its own lowest. Rates are Eyring's, with no tunnelling or recrossing. The continuum is that of pure water at 25 °C at every temperature, which is a rough stand-in for a hot or concentrated bath, and its own entropy is counted in the energy. Bringing molecules together costs a gas's entropy here, so a barrier from the separate reactants probably grows too fast with temperature, by roughly 15 kJ/mol in 100 K, and these rates give no reliable activation energy."}, "known_errors": "These calculations missed their check against measurements, in every method. On 31 measured rates of molecules in water, ωB97M-V's barriers are 13 kJ/mol (17%) off on average, which is over a hundredfold in rate. It orders 49 of 53 clearly different pairs of molecules' rates rightly, but its differences are about as far off as the measured ones are large. Against 19 etch rates of Si, Ge and their compounds, each taken as one site's barrier, it's 27 kJ/mol (30%) off, and orders only 16 of 21 clear pairs rightly, so it doesn't predict selectivities. Its 22 activation energies are 30 kJ/mol (51%) too low on average. No molecule tested an oxidation, fluoride's attack on Si, or any bond of Si or Ge but Si–O, and nothing tested HfO₂, ZrO₂, a low-k film or any III–V compound but AlN. For bonds of Ge, ωB97M-V rightly makes SiGe slower than Si in TMAH, but with a barrier 40 kJ/mol (46%) too high. That of Ge in H₂O₂ is 57 (83%) too high, which wrongly makes it slower than Si there, though it really etches far faster. In our own tests, three new searches in place of the one, with an earlier and less thorough way of following them up, moved 102 barriers by 4 kJ/mol (6%) on average, 13 of them by over 10, and by at most 26. Converging and vibrating the structures again in a triple-zeta basis on every atom moved 21 smaller cases' barriers by 1.2 kJ/mol (1.4%) on average, and by at most 4. The forces leave out the grid's response. Adding it, on a finer grid, moved 34 structures' free energies by 0.3 kJ/mol on average (0.4% of a typical barrier), and by at most 3.", "separate_reactants": {"about": "The zero of every level is the cluster alone at 1 mol/L, and the etchant together with its waters at 1 mol/L, each in the continuum. The etchant's waters are arranged as in a further search, for forms with fewer hydrogen bonds, whose softer vibrations lower the free energy. ", "cluster": {"centre": "Ge2", "centre's_charge": -0.03, "centre's_neighbours": [{"atoms": "Ge2–Ge4", "group": "GeH₃, which leaves", "length_ang": 2.439, "bond_order": 0.99, "charge": 0.28}, {"atoms": "Ge2–Si1", "group": "SiH₃", "length_ang": 2.389, "bond_order": 1.0, "charge": 0.44, "angle_from_the_leaving_atom": 111}, {"atoms": "Ge2–Ge3", "group": "GeH₃", "length_ang": 2.439, "bond_order": 0.99, "charge": 0.28, "angle_from_the_leaving_atom": 110}, {"atoms": "Ge2–H8", "group": "H", "length_ang": 1.548, "bond_order": 0.96, "charge": -0.06, "angle_from_the_leaving_atom": 109}], "highest_filled_eV": -9.323, "lowest_empty_eV": 1.135}, "etchant_with_its_waters": {"molecules": "HF₂⁻ + 3 H₂O", "highest_filled_eV": -11.33, "imaginary_modes_counted_as_real_per_cm": ["52i"]}}, "mechanism": "direct: no adduct of the new group was found to lie on the path", "lowest_path_found": [{"point": "the reactants' complex", "molecules": "Ge₃SiH₁₀ + HF₂⁻ + 3 H₂O", "free_energy_at_25_C_kJ_per_mol": {"ωB97M-V": 40.0, "PBE0-D3(BJ)": 37.5, "r²SCAN-D4": 36.5, "LC-ωPBE-D3(BJ)": 39.8, "ωB97M-V in C-PCM": 46.5}, "energy_without_thermal_terms_by_ωB97M-V_kJ_per_mol": -28.0, "centre": "Ge2", "centre's_charge": -0.03, "centre's_neighbours": [{"atoms": "Ge2–Ge4", "group": "GeH₃, which leaves", "length_ang": 2.439, "bond_order": 0.99, "charge": 0.27}, {"atoms": "Ge2–Si1", "group": "SiH₃", "length_ang": 2.389, "bond_order": 1.0, "charge": 0.44, "angle_from_the_leaving_atom": 110}, {"atoms": "Ge2–Ge3", "group": "GeH₃", "length_ang": 2.439, "bond_order": 0.99, "charge": 0.28, "angle_from_the_leaving_atom": 109}, {"atoms": "Ge2–H13", "group": "H", "length_ang": 1.543, "bond_order": 0.96, "charge": -0.06, "angle_from_the_leaving_atom": 109}]}, {"point": "saddle 1", "what": "Between the two ends of its descents, Ge2–F6 forms, Ge2–Ge4 breaks and H20 moves from F5 to Ge4.", "unstable_mode_per_cm": "47i", "that_mode_mostly_changes": ["Ge4–H20", "Ge2–Ge4", "F5–H20"], "free_energy_at_25_C_kJ_per_mol": {"ωB97M-V": 158.4, "PBE0-D3(BJ)": 168.6, "r²SCAN-D4": 156.3, "LC-ωPBE-D3(BJ)": 176.5, "ωB97M-V in C-PCM": 162.6}, "energy_without_thermal_terms_by_ωB97M-V_kJ_per_mol": 104.2, "centre": "Ge2", "centre's_charge": 0.52, "centre's_neighbours": [{"atoms": "Ge2–Ge4", "group": "GeH₃, which leaves", "length_ang": 3.552, "bond_order": 0.08, "charge": -0.22}, {"atoms": "Ge2–Si1", "group": "SiH₃", "length_ang": 2.405, "bond_order": 0.97, "charge": 0.44, "angle_from_the_leaving_atom": 77}, {"atoms": "Ge2–Ge3", "group": "GeH₃", "length_ang": 2.446, "bond_order": 0.97, "charge": 0.28, "angle_from_the_leaving_atom": 82}, {"atoms": "Ge2–F6", "group": "F", "length_ang": 1.87, "bond_order": 0.52, "charge": -0.6, "hydrogen_bonds_accepted": 1, "angle_from_the_leaving_atom": 177}, {"atoms": "Ge2–H13", "group": "H", "length_ang": 1.536, "bond_order": 0.94, "charge": -0.07, "angle_from_the_leaving_atom": 82}], "other_changing_bonds": [{"atoms": "Ge4–H20", "length_ang": 1.958, "bond_order": 0.42}, {"atoms": "F5–H20", "length_ang": 1.086, "bond_order": 0.46}]}, {"point": "the products' complex", "molecules": "Ge₂SiH₇F₂⁻ + GeH₄ + 3 H₂O", "free_energy_at_25_C_kJ_per_mol": {"ωB97M-V": 49.9, "PBE0-D3(BJ)": 72.9, "r²SCAN-D4": 56.8, "LC-ωPBE-D3(BJ)": 61.6, "ωB97M-V in C-PCM": 55.3}, "energy_without_thermal_terms_by_ωB97M-V_kJ_per_mol": -16.0, "centre": "Ge2", "centre's_charge": 0.59, "centre's_neighbours": [{"atoms": "Ge2–Ge4", "group": "GeH₄, which leaves", "length_ang": 4.628, "bond_order": 0, "charge": 0.39}, {"atoms": "Ge2–Si1", "group": "SiH₃", "length_ang": 2.387, "bond_order": 0.97, "charge": 0.42}, {"atoms": "Ge2–Ge3", "group": "GeH₃", "length_ang": 2.438, "bond_order": 0.97, "charge": 0.25}, {"atoms": "Ge2–F5", "group": "F", "length_ang": 1.918, "bond_order": 0.44, "charge": -0.69, "hydrogen_bonds_accepted": 0}, {"atoms": "Ge2–F6", "group": "F", "length_ang": 2.219, "bond_order": 0.23, "charge": -0.66, "hydrogen_bonds_accepted": 2}, {"atoms": "Ge2–H13", "group": "H", "length_ang": 1.542, "bond_order": 0.94, "charge": -0.1}], "imaginary_modes_counted_as_real_per_cm": ["30i"]}], "barrier": {"at_25_C_kJ_per_mol": {"ωB97M-V": 158.4, "PBE0-D3(BJ)": 168.6, "r²SCAN-D4": 156.3, "LC-ωPBE-D3(BJ)": 176.5, "ωB97M-V in C-PCM": 162.6}, "range_over_the_methods_kJ_per_mol": 20.2, "that_range_as_percent_of_ωB97M-V's_barrier": 13, "by_ωB97M-V_it_runs": "from the separate reactants to saddle 1", "its_parts_by_ωB97M-V_kJ_per_mol": {"energy_in_a_vacuum": 71.3, "the_continuum": 32.9, "zero_point_energy": -3.7, "thermal_enthalpy": 0.0, "minus_T_times_entropy": 57.9}, "the_same_rise_by_the_structures'_B3LYP-D4_kJ_per_mol": 175.0}, "rates": [{"celsius": 25, "barrier_by_ωB97M-V_kJ_per_mol": 158.4, "log10_of_the_rate_per_second_with_1_mol_per_L_of_etchant": {"ωB97M-V": -15.0, "PBE0-D3(BJ)": -16.7, "r²SCAN-D4": -14.6, "LC-ωPBE-D3(BJ)": -18.1, "ωB97M-V in C-PCM": -15.7}, "log10_of_the_dilute_rate_constant_from_the_separate_reactants_by_ωB97M-V_L_per_mol_s": -15.0}, {"celsius": 80, "barrier_by_ωB97M-V_kJ_per_mol": 168.6, "log10_of_the_rate_per_second_with_1_mol_per_L_of_etchant": {"ωB97M-V": -12.1, "PBE0-D3(BJ)": -13.6, "r²SCAN-D4": -11.8, "LC-ωPBE-D3(BJ)": -14.8, "ωB97M-V in C-PCM": -12.7}}], "another_path": {"mechanism": "direct: no adduct of the new group was found to lie on the path", "points": ["the reactants' complex", {"point": "saddle 2", "what": "Between the two ends of its descents, Ge2–F5 forms and Ge2–Ge4 breaks.", "unstable_mode_per_cm": "147i", "that_mode_mostly_changes": ["Ge2–Ge4"], "free_energy_at_25_C_kJ_per_mol": {"ωB97M-V": 158.8, "PBE0-D3(BJ)": 165.3, "r²SCAN-D4": 160.7, "LC-ωPBE-D3(BJ)": 180.1, "ωB97M-V in C-PCM": 155.4}, "energy_without_thermal_terms_by_ωB97M-V_kJ_per_mol": 93.9, "centre": "Ge2", "centre's_charge": 0.53, "centre's_neighbours": [{"atoms": "Ge2–Ge4", "group": "GeH₃, which leaves", "length_ang": 3.532, "bond_order": 0.07, "charge": -0.38}, {"atoms": "Ge2–Si1", "group": "SiH₃", "length_ang": 2.401, "bond_order": 0.97, "charge": 0.44, "angle_from_the_leaving_atom": 88}, {"atoms": "Ge2–Ge3", "group": "GeH₃", "length_ang": 2.443, "bond_order": 0.97, "charge": 0.27, "angle_from_the_leaving_atom": 77}, {"atoms": "Ge2–F5", "group": "F", "length_ang": 1.868, "bond_order": 0.52, "charge": -0.6, "hydrogen_bonds_accepted": 1, "angle_from_the_leaving_atom": 170}, {"atoms": "Ge2–H13", "group": "H", "length_ang": 1.536, "bond_order": 0.94, "charge": -0.07, "angle_from_the_leaving_atom": 73}]}, {"point": "intermediate 1", "what": "an intermediate with the bond broken and a new group on the centre", "molecules": "Ge₂SiH₇F + GeH₃⁻ + HF + 3 H₂O", "free_energy_at_25_C_kJ_per_mol": {"ωB97M-V": 157.8, "PBE0-D3(BJ)": 160.2, "r²SCAN-D4": 155.1, "LC-ωPBE-D3(BJ)": 180.3, "ωB97M-V in C-PCM": 152.7}, "energy_without_thermal_terms_by_ωB97M-V_kJ_per_mol": 94.9, "centre": "Ge2", "centre's_charge": 0.49, "centre's_neighbours": [{"atoms": "Ge2–Ge4", "group": "GeH₃, which leaves", "length_ang": 3.6, "bond_order": 0.08, "charge": -0.31}, {"atoms": "Ge2–Si1", "group": "SiH₃", "length_ang": 2.392, "bond_order": 0.97, "charge": 0.45, "angle_from_the_leaving_atom": 91}, {"atoms": "Ge2–Ge3", "group": "GeH₃", "length_ang": 2.439, "bond_order": 0.97, "charge": 0.28, "angle_from_the_leaving_atom": 81}, {"atoms": "Ge2–F5", "group": "F", "length_ang": 1.908, "bond_order": 0.46, "charge": -0.62, "hydrogen_bonds_accepted": 1, "angle_from_the_leaving_atom": 166}, {"atoms": "Ge2–H13", "group": "H", "length_ang": 1.537, "bond_order": 0.94, "charge": -0.08, "angle_from_the_leaving_atom": 72}]}, {"point": "saddle 3", "what": "Between the two ends of its descents, Ge2–F6 forms, H20 moves from F6 to O9 and H25 moves from O9 to Ge4.", "unstable_mode_per_cm": "1008i", "that_mode_mostly_changes": ["O9–H25", "Ge4–H25"], "free_energy_at_25_C_kJ_per_mol": {"ωB97M-V": 171.5, "PBE0-D3(BJ)": 176.3, "r²SCAN-D4": 159.1, "LC-ωPBE-D3(BJ)": 189.1, "ωB97M-V in C-PCM": 172.8}, "energy_without_thermal_terms_by_ωB97M-V_kJ_per_mol": 110.4, "centre": "Ge2", "centre's_charge": 0.6, "centre's_neighbours": [{"atoms": "Ge2–Ge4", "group": "GeH₃, which leaves", "length_ang": 4.586, "bond_order": 0, "charge": -0.16}, {"atoms": "Ge2–Si1", "group": "SiH₃", "length_ang": 2.385, "bond_order": 0.97, "charge": 0.44, "angle_from_the_leaving_atom": 118}, {"atoms": "Ge2–Ge3", "group": "GeH₃", "length_ang": 2.435, "bond_order": 0.97, "charge": 0.25, "angle_from_the_leaving_atom": 113}, {"atoms": "Ge2–F5", "group": "F", "length_ang": 1.933, "bond_order": 0.42, "charge": -0.69, "hydrogen_bonds_accepted": 0, "angle_from_the_leaving_atom": 109}, {"atoms": "Ge2–F6", "group": "F", "length_ang": 2.169, "bond_order": 0.25, "charge": -0.67, "hydrogen_bonds_accepted": 1, "angle_from_the_leaving_atom": 71}, {"atoms": "Ge2–H13", "group": "H", "length_ang": 1.538, "bond_order": 0.93, "charge": -0.1, "angle_from_the_leaving_atom": 16}], "other_changing_bonds": [{"atoms": "Ge4–H25", "length_ang": 1.902, "bond_order": 0.49}, {"atoms": "F6–H20", "length_ang": 1.458, "bond_order": 0.18}, {"atoms": "O9–H20", "length_ang": 1.028, "bond_order": 0.65}, {"atoms": "O9–H25", "length_ang": 1.201, "bond_order": 0.43}]}, "the products' complex"], "barrier_at_25_C_kJ_per_mol": {"ωB97M-V": 171.5, "PBE0-D3(BJ)": 176.3, "r²SCAN-D4": 160.7, "LC-ωPBE-D3(BJ)": 189.1, "ωB97M-V in C-PCM": 172.8}}, "net_reaction": {"about": "That bond's reaction with the neutral reagent, between separate molecules in the continuum with no explicit water, each at 1 mol/L but for water, which is pure. Against eight measured equilibria, ωB97M-V's net reactions are 28 kJ/mol (109%) too favourable for the four in which HF replaces a borate's OH, and 6 (47%) off on average for the rest. Against the NBS tables (Wagman et al., J. Phys. Chem. Ref. Data 11, Suppl. 2, 1982), ωB97M-V in SMD hydrates a lone HF 14 kJ/mol (43%) too weakly, and a water 4 kJ/mol (16%) too strongly, which by itself makes the side with HF too high.", "smiles": "F + [SiH3][GeH]([GeH3])[GeH3] >> [F][GeH]([SiH3])[GeH3] + [GeH4]", "free_energy_at_25_C_kJ_per_mol": {"ωB97M-V": -14.7, "PBE0-D3(BJ)": 0.7, "r²SCAN-D4": -12.9, "LC-ωPBE-D3(BJ)": -7.9, "CCSD(T)": -2.2, "ωB97M-V in C-PCM": -11.3}, "energy_without_thermal_terms_by_ωB97M-V_kJ_per_mol": -3.1}, "other_saddles_or_held_points": {"about": "These are the structures' own B3LYP-D4 energies, with no thermal terms, above the reactants' complex. None is on the paths above.", "list": [{"between": ["the products' complex", "an intermediate with the bond broken and a new group on the centre"], "is_a_saddle": true, "energy_kJ_per_mol": 141.6, "changing_bonds_ang": ["Ge–H 1.92", "O–H 1.18"]}, {"between": ["the reactants' complex", "an intermediate with the bond broken and a new group on the centre"], "is_a_saddle": true, "energy_kJ_per_mol": 155.6, "changing_bonds_ang": ["Ge–Ge 4.04", "Ge–F 1.86", "Ge–O 3.49"]}]}, "starts_in_the_search": 9039, "series": ["GeH–GeH₃, with SiH₃ or GeH₃ on the centre, in which what changes is the number of GeH₃ groups on the centre", "GeH(GeH₃)(SiH₃)–GeH₃ with each etchant"], "structures_ang": {"the separate cluster": ["Si -0.802 1.005 1.896", "Ge -0.627 -0.116 -0.207", "Ge 0.534 1.290 -1.828", "Ge 0.560 -2.231 0.048", "H -1.515 0.162 2.893", "H -1.540 2.289 1.757", "H 0.556 1.301 2.423", "H -2.052 -0.408 -0.736", "H 0.637 0.581 -3.195", "H 1.963 1.597 -1.334", "H -0.204 2.631 -2.033", "H -0.168 -3.163 1.040", "H 0.675 -2.961 -1.307", "H 1.985 -1.978 0.582"], "the reactants' complex": ["Si 1.512 0.584 2.285", "Ge -0.341 0.906 0.812", "Ge -1.156 3.201 0.950", "Ge -2.156 -0.622 1.380", "F -0.045 -0.128 -3.641", "F 2.054 0.513 -3.004", "O 2.943 -1.014 -0.918", "O -1.178 -1.944 -2.095", "O 0.741 -2.623 -0.252", "H 1.909 -0.847 2.343", "H 2.688 1.387 1.856", "H 1.132 1.015 3.658", "H 0.105 0.632 -0.639", "H -0.061 4.214 0.550", "H -1.603 3.522 2.392", "H -2.368 3.410 0.016", "H -2.945 -0.091 2.596", "H -1.622 -2.027 1.734", "H -3.136 -0.768 0.195", "H 1.027 0.205 -3.314", "H -0.780 -1.237 -2.665", "H 2.623 -0.456 -1.659", "H 0.023 -2.371 -0.886", "H -1.927 -1.518 -1.651", "H 0.392 -2.380 0.620", "H 2.167 -1.562 -0.665"], "saddle 1": ["Si 2.171 2.617 -0.473", "Ge 1.337 0.388 -0.122", "Ge -0.096 -0.614 -1.832", "Ge -1.553 2.392 0.377", "F -1.652 -0.318 1.731", "F 2.907 -0.594 -0.387", "O -3.853 -1.462 0.470", "O 2.260 -3.116 0.460", "O -0.465 -2.835 1.111", "H 3.521 2.477 -1.079", "H 1.294 3.359 -1.409", "H 2.285 3.353 0.809", "H 1.074 0.004 1.341", "H -1.511 -0.910 -1.319", "H -0.178 0.356 -3.026", "H 0.576 -1.923 -2.294", "H -1.587 2.606 -1.183", "H -0.645 3.616 0.780", "H -2.962 3.005 0.742", "H -1.487 0.625 1.219", "H -3.085 -1.054 0.919", "H -3.527 -1.649 -0.424", "H 2.605 -2.250 0.157", "H 2.774 -3.325 1.254", "H -0.699 -1.904 1.275", "H 0.494 -2.843 0.903"], "the products' complex": ["Si -2.404 -1.033 -1.051", "Ge -1.533 1.157 -0.674", "Ge 0.846 1.691 -0.650", "Ge 1.350 -1.953 -2.528", "F -1.877 1.866 -2.422", "F -1.255 0.343 1.372", "O 0.482 -1.592 1.744", "O 1.963 0.174 3.366", "O -0.095 2.079 2.962", "H -2.750 -1.243 -2.482", "H -1.421 -2.069 -0.651", "H -3.638 -1.222 -0.242", "H -2.457 2.170 0.030", "H 1.686 0.529 -0.091", "H 1.339 2.012 -2.077", "H 1.102 2.935 0.231", "H 0.791 -3.198 -3.240", "H 0.346 -0.797 -2.653", "H 2.685 -1.545 -3.175", "H -0.194 -0.887 1.560", "H 0.902 -1.756 0.886", "H 1.583 -2.280 -1.043", "H 1.553 -0.520 2.803", "H 1.322 0.916 3.295", "H 0.244 2.771 2.374", "H -0.569 1.451 2.355"], "saddle 2": ["Si -1.175 2.620 1.940", "Ge -0.146 1.138 0.357", "Ge 1.784 -0.171 1.087", "Ge -1.638 -1.567 2.069", "F 0.671 2.351 -0.806", "F -1.561 0.273 -3.781", "O -0.506 -2.655 -0.968", "O 0.317 -1.021 -2.970", "O 2.256 0.827 -2.430", "H -0.600 2.406 3.290", "H -0.884 4.016 1.514", "H -2.645 2.427 1.976", "H -1.112 0.467 -0.630", "H 1.986 -1.417 0.211", "H 3.024 0.741 0.966", "H 1.613 -0.585 2.559", "H -3.182 -1.785 2.425", "H -1.076 -2.183 3.432", "H -1.616 -0.062 2.624", "H -0.776 -0.266 -3.424", "H 0.200 -3.276 -0.731", "H -0.811 -2.288 -0.093", "H 1.047 -0.407 -2.699", "H 0.062 -1.557 -2.174", "H 1.781 1.471 -1.863", "H 2.986 0.504 -1.880"], "intermediate 1": ["Si -1.142 2.329 2.420", "Ge -0.121 1.021 0.696", "Ge 1.717 -0.482 1.254", "Ge -2.012 -1.887 1.659", "F 0.856 2.371 -0.232", "F 0.364 2.114 -4.414", "O -1.246 -2.217 -1.663", "O 1.278 -1.367 -2.298", "O 1.676 1.285 -2.553", "H -0.764 1.763 3.738", "H -0.682 3.741 2.349", "H -2.619 2.295 2.276", "H -1.014 0.621 -0.490", "H 1.983 -0.409 2.771", "H 1.369 -1.932 0.875", "H 2.987 -0.046 0.497", "H -3.288 -1.399 2.497", "H -1.216 -2.411 2.946", "H -1.313 -0.410 1.762", "H 1.887 -1.764 -1.658", "H -1.387 -3.133 -1.950", "H -1.509 -2.214 -0.707", "H 1.510 0.313 -2.415", "H 0.378 -1.671 -2.020", "H 0.901 1.763 -3.627", "H 1.407 1.725 -1.714"], "saddle 3": ["Si -2.617 2.778 -0.203", "Ge -0.550 1.593 -0.102", "Ge 0.855 1.704 1.884", "Ge -0.236 -2.417 -2.303", "F 0.516 2.899 -1.048", "F -1.801 0.126 0.890", "O 2.662 -0.731 -0.563", "O 1.636 -2.006 1.643", "O -0.858 -2.167 0.724", "H -3.133 3.001 1.173", "H -3.630 1.994 -0.960", "H -2.470 4.104 -0.862", "H -0.271 0.487 -1.132", "H 2.345 1.582 1.494", "H 0.532 0.603 2.915", "H 0.668 3.074 2.574", "H -1.140 -1.659 -3.352", "H -0.075 -3.796 -3.057", "H 1.161 -1.775 -2.705", "H -1.258 -1.225 0.815", "H 2.101 -1.044 -1.298", "H 2.438 0.209 -0.470", "H 1.661 -1.377 2.381", "H 2.055 -1.526 0.885", "H -0.654 -2.309 -0.451", "H 0.063 -2.122 1.127"]}, "run_times": ["search by a learned potential (OrbMol-v2) plus a model of solvation (26 atoms): 920 s on 32 vCPUs (AMD EPYC).", "convergence of saddles, with the descents to their ends, by B3LYP-D4 in C-PCM water, in PySCF, 7 runs (26 atoms): 581 to 4,904 s each on 8 vCPUs (AMD EPYC, Intel Xeon).", "relaxation of the lowest candidates by B3LYP-D4 in C-PCM water, in PySCF, 3 runs (26 atoms): 628 to 670 s each on 8 vCPUs (AMD EPYC).", "vibrations by B3LYP-D4 in C-PCM water, in PySCF, 6 runs (26 atoms): 425 to 817 s each on 32 vCPUs (AMD EPYC, Intel Xeon).", "def2-TZVPD single points in PySCF, in four functionals in SMD water, and in ωB97M-V also in C-PCM and a vacuum, 12 runs (2 to 26 atoms): 11 to 1,224 s each on 4 vCPUs (AMD EPYC, Intel Xeon).", "search by a learned potential (OrbMol-v2) plus a model of solvation, 3 runs (11 to 14 atoms): 20 to 333 s each on 16 vCPUs (AMD EPYC).", "relaxation of the lowest candidates by B3LYP-D4 in C-PCM water, in PySCF, 5 runs (2 to 14 atoms): 12 to 105 s each on 4 vCPUs (AMD EPYC).", "vibrations by B3LYP-D4 in C-PCM water, in PySCF (14 atoms): 206 s on 16 vCPUs (AMD EPYC).", "vibrations by B3LYP-D4 in C-PCM water, in PySCF, 4 runs (2 to 12 atoms): 7 to 341 s each on 4 vCPUs (AMD EPYC).", "search by a learned potential (OrbMol-v2) plus a model of solvation, 2 runs (2 to 5 atoms): 11 to 15 s each on 4 vCPUs (AMD EPYC)."]}